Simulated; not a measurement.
{"formula": "YMg2Ga3", "space_group": "P-3m1", "property": "Bader charges", "method": {"name": "r²SCAN, with Bader's analysis of the density", "program": "our DFT code", "known_error": "In our tests on over 100 crystals, our DFT code's and VASP's mean charges of an element differed by 0.01 e in the median, and by about 0.3 e at most, in perchlorates, where our DFT code's match a calculation with all the electrons."}, "notes": ["Sites are numbered by element in the order of the structure's list, and are given only where an element's atoms differ by 0.05 e or more.", "A Bader charge is not an oxidation state: in a salt it's usually smaller, and in an alloy it also counts how the atoms share the space.", "Our own script averages the atoms' charges, and gives any maximum of the density on a bond between two like atoms of a non-metal or metalloid to those atoms.", "Electrons between the atoms, as in an electride, count as an atom's unless the density has a maximum there."], "values": {"mean_charges_e": {"Y": 1.48, "Mg": 1.52, "Ga": -1.5}, "charges_of_unlike_sites_e": {"Ga1": -1.26, "Ga2": -1.63}, "mean_basin_volumes_Å3": {"Y": 16.5, "Mg": 6.9, "Ga": 29.9}}, "structure": {"cell": {"a": 4.744, "c": 6.161}, "sites": [["Y", "1a", 0, 0, 0], ["Mg", "2d", "1/3", "2/3", 0.3209], ["Ga", "1b", 0, 0, 0.5], ["Ga", "2d", "1/3", "2/3", 0.8021]], "relaxed_in": "r²SCAN", "starting_structure": "a calculated one from the Alexandria database"}, "ground_state": {"method": "r²SCAN", "program": "our DFT code", "energy_above_hull_meV_per_atom": 121, "magnetic_order": "none"}, "run_times": {"this_property": ["Our DFT code, r²SCAN single point with Bader charges (6 atoms, 864 k-points): 16 s on 4 vCPUs (AMD EPYC)."]}}